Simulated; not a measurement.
{"formula": "CsTl2IrBr8", "space_group": "P2/m", "property": "magnetic ground state among collinear orders", "method": {"name": "r²SCAN+rVV10", "program": "The DFT code, and the DFT code for spin–orbit coupling, in r²SCAN's locally collinear form", "known_error": "On oxides and halides that come out as metals without a U in our tests, it told rightly whether a magnet has a net moment or is an antiferromagnet in 25 of 44, and gave moments to 32 of 38 that have no magnetic order. Its competing phases and elements may have used any of our builds. Put on one zero, their energies agreed within 0.13 meV per atom in nine of ten, but about one magnetic run in fifty ended in another state."}, "notes": ["The moments are spins alone, and a site's is that within a sphere whose radius is about 0.4 of its atom's shortest bond. That holds only a third to three quarters of a 4d or 5d ion's spin.", "A label such as Br3 counts that element's sites, in the structure's order.", "The values with spin–orbit coupling rest on a further run, with no atom moved and the spins started along c. All the others leave it out.", "Without a U, r²SCAN+rVV10 can turn an insulating oxide or halide with moments into a metal.", "The magnetic orders were compared without spin–orbit coupling, which is strong on Ir, and can change which is lowest.", "r²SCAN+rVV10 can give a metal moments that are too large, or that the real one lacks, and can choose the wrong order."], "caution": "Some of these results are doubtful; see the notes after them.", "structure": {"cell": {"a": 5.902, "b": 7.061, "c": 9.376, "beta": 106.5}, "sites": [["Cs", "1a", 0, 0, 0], ["Tl", "2n", 0.3266, 0.5, 0.6801], ["Ir", "1c", 0, 0, 0.5], ["Br", "2m", 0.3542, 0, 0.7222], ["Br", "2n", 0.2477, 0.5, 0.0049], ["Br", "4o", 0.1675, 0.2467, 0.3725]], "relaxed_in": "r²SCAN+rVV10", "starting_structure": "a calculated one from the Alexandria database"}, "values": {"magnetic_order": "ferromagnetic", "kind_of_order_is_decided_in_this_method": false, "net_moment_μB_per_formula_unit": 0.99, "magnetisation_T": 0.031, "site_moments_μB": {"Ir": 0.4, "Br3": 0.05, "Br1": 0.05}, "spin_polarisation_at_fermi_level_percent": -78, "with_spin_orbit": {"sizes_of_spin_moments_μB": {"Ir": 0.04}, "net_spin_moment_μB_per_formula_unit": 0.09}, "without_it_on_the_same_k_points": {"sizes_of_spin_moments_μB": {"Ir": 0.36}, "net_spin_moment_μB_per_formula_unit": 0.8}, "list_of_orders": [{"order": "parallel spins", "energy_meV_per_magnetic_atom": 0}, {"order": "spins opposed in none of the Ir–Ir pairs at 5.83 Å, none at 7.10 Å and all at 9.42 Å", "energy_meV_per_magnetic_atom": 3.1}, {"order": "spins opposed in all of the Ir–Ir pairs at 5.83 Å, none at 7.10 Å and all at 9.42 Å (0.3 μB on Ir)", "energy_meV_per_magnetic_atom": 8.5}, {"order": "spins opposed in none of the Ir–Ir pairs at 5.83 Å, all at 7.10 Å and half at 9.42 Å", "energy_meV_per_magnetic_atom": 10.8}]}, "ground_state": {"method": "r²SCAN+rVV10", "program": "The DFT code, and the DFT code for spin–orbit coupling, in r²SCAN's locally collinear form", "energy_above_hull_meV_per_atom": 62}, "notes_on_the_results": {"notes": ["By their coarse meshes of k-points, the list's energies can be several meV off.", "The polarisation is averaged over about 0.1 eV, and is negative since it favours the minority spin.", "The crystal's relaxation began in space group P-1 with 12 atoms in the primitive cell, and ended within 0.03 Å of the higher symmetry of space group P2/m.", "The magnetic order is undecided, since the lowest states are too close to rank with confidence. One of them has opposed spins and no net moment, and the values are for another.", "This is the lowest state found from ten collinear starts. The list's distances and energies, per Ir, are from rougher runs with fewer k-points, on the structure relaxed from parallel spins. With the two compared states relaxed and with the full k-points, the best other state lies 2.1 meV per Ir higher. The list leaves out further states, from +11.6 up.", "Spin–orbit coupling takes the ground state's density of states at the Fermi level from 0.41 to 0.29 per eV per atom.", "With spin–orbit coupling, Ir's spin density can point many ways within each atom, and r²SCAN has no unique form for that. The run with it takes the locally collinear form, which follows the spin's direction at each point. The gap and Ir's spin can depend strongly on that choice, and on the code. The projected form, which is the DFT code's default and takes only the spin along one axis, tends to give narrower gaps, and the multicollinear form wider ones. None is known to be the most accurate.", "The integral of the spin density's size, whatever its direction, is 0.80 μB per formula unit with the coupling and 0.87 without it."]}}